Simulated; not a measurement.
{"material": "amorphous SiO₂/largely crystalline HfO₂ with an oxide layer of 50% Ca and 50% Po", "family": "dipole layers between amorphous silica and largely crystalline hafnia", "design": {"dopant": "Ca", "codopant": "Po", "share": 50}, "added_cations_1e14_per_cm2": {"Ca": 3.63, "Po": 3.63}, "method": "Learned potentials made this structure. NEP89 quenched the two films, and PET-MAD relaxed them, and then, with every mass set to 25 u, melted the middle of the stack at 5000 K, held it at 3200 K for 4.5 ps, cooled it to 1400 K in 9 ps and then to 100 K, and relaxed it. r²SCAN at 500 eV (PAW, Γ point, dipole correction) then relaxed it for up to 12 steps, towards 0.12 eV/Å. Atoms tagged 0 stayed where the potentials put them, and those tagged 2 moved as one body. The undoped stacks' and crystalline oxides' values were calculated beforehand in the DFT code, with the same PAW files. A threshold shift is the vacuum step of a blank, which is the same stack with a layer of HfO₂, less this stack's.", "check_against_measurements": "This method missed its check: for six elements, differences between mean shifts were 0.32 V off, where 0.25 was allowed and predicting no change gives 0.44. That supports a large change's direction, and not its size. The other quantities are unchecked. No measured shift was compared for Ca. No measured shift was compared for Po.", "limits": "There is no silicon channel, gate metal or fixed charge, and the layer was put at the interface by hand. The potentials have no explicit long-range electrostatics. PET-MAD's energies favour large dipoles more than r²SCAN's do, so it probably exaggerates differences between layers. The slab's free faces can set its gap. The melt's height is fixed by an assumed volume for each oxide, which the added thickness mostly repeats.", "note": "This is one small glass. Its step scatters from glass to glass by 0.6 to 1.2 V, depending on the layer, so only the mean of many is a prediction. A state's shares are as the DFT code divides it among the atoms, and another division would give other shares.", "zero_of_the_shifts": "The blank only adds HfO₂ to HfO₂, which should shift nothing, yet its vacuum step lies 0.26 ± 0.05 V from that of the stack with no layer, for an unknown cause. So the zero of these shifts is unsure by about that much, and those from the blank were mostly more negative than the measured ones.", "threshold_shift_of_all_cells_V": {"mean": -0.968, "standard_error": 0.074, "cells": 127, "mean_from_the_stack_with_no_layer": -0.707}, "r2SCAN": {"vacuum_step_hafnia_less_silica_eV": -0.915, "slab_gap_eV": 3.025, "highest_filled_state_shares": {"O": 0.96, "Si": 0.02, "Hf": 0.0, "Ca": 0.01, "Po": 0.0}, "lowest_empty_state_shares": {"O": 0.48, "Si": 0.03, "Hf": 0.03, "Ca": 0.01, "Po": 0.45}, "threshold_shift_V": -0.939, "largest_force_left_eV_per_angstrom": 0.033, "dopants": {"Ca": {"effective_coordination_number": 4.7, "oxygen_bond_angstrom": 2.325, "share_of_its_oxygens_on_Si": 0.55, "share_of_its_oxygens_on_Hf": 0.65}, "Po": {"effective_coordination_number": 4.09, "oxygen_bond_angstrom": 2.138, "share_of_its_oxygens_on_Si": 0.35, "share_of_its_oxygens_on_Hf": 0.65}}, "Si_O_Si_bridges": 41, "oxygens_on_one_Si": 14, "O_O_bonds": 0}, "structure_from_the_learned_potentials": {"cell_angstrom": [10.5, 10.5, 29.0], "elements": "O O O O O O O O O O Si O O Si O Si O Si Si Si O O Si O Si Si O O O O O O O O O Si Si Si Si O O O O Si Si Si Si O O O O O O Si O Si Si Si O Si Si O O O Si O O O O O O O Hf O O Hf O O O Hf Hf O Hf O Hf Hf Hf Hf O Hf O O Hf O O O Hf Hf Hf O O O O O O O O O O O O Hf Hf O Hf Hf O O O Hf O O Hf O O O O O Hf O O O O O O Hf O O Hf O O O O Hf Ca Ca O O O Po O O O O Po O Ca O Po Po O Ca O O", "tags": "00000010100110011001011100111000000101111111001101010010101110101011111111121122221111221121212211222221111222121122121111112121212212212211222211111111111111111111", "positions_angstrom": [[5.554, 1.892, 6.227], [6.562, 4.452, 5.719], [10.26, 9.547, 7.664], [0.335, 1.472, 8.783], [4.855, 10.169, 7.592], [3.696, 0.195, 5.251], [0.386, 4.092, 9.808], [0.95, 10.071, 5.338], [1.772, 8.102, 12.161], [6.982, 8.707, 7.692], [5.445, 3.518, 6.521], [4.015, 8.288, 13.872], [4.826, 1.252, 11.253], [2.313, 3.588, 6.155], [0.058, 5.784, 7.93], [3.495, 7.007, 9.471], [2.385, 6.418, 14.01], [0.138, 5.9, 6.316], [1.889, 1.726, 8.387], [5.226, 7.137, 14.168], [4.656, 7.613, 8.497], [2.477, 5.842, 8.925], [9.851, 6.761, 16.176], [8.12, 3.659, 9.277], [2.177, 0.62, 5.711], [10.296, 10.442, 8.993], [8.893, 5.106, 11.165], [2.763, 10.27, 11.531], [9.431, 2.426, 11.204], [8.821, 9.131, 5.634], [3.919, 3.954, 6.063], [5.776, 3.847, 8.111], [0.394, 7.495, 5.966], [2.238, 0.575, 7.319], [6.264, 9.827, 5.451], [5.935, 0.038, 11.259], [7.304, 8.705, 6.079], [3.221, 1.282, 11.165], [0.89, 5.564, 9.276], [1.599, 9.069, 14.546], [8.913, 0.173, 9.803], [6.267, 5.364, 10.258], [2.669, 8.358, 9.68], [5.225, 5.531, 11.53], [7.601, 5.665, 6.161], [6.919, 4.729, 8.915], [8.861, 0.903, 11.279], [9.241, 7.46, 12.358], [7.612, 5.646, 7.784], [4.59, 4.198, 12.152], [9.173, 5.46, 5.715], [9.599, 0.187, 12.554], [2.057, 3.175, 7.702], [10.387, 9.056, 6.122], [0.652, 9.727, 10.161], [5.102, 0.3, 6.107], [9.973, 6.219, 11.745], [5.566, 8.991, 8.457], [4.041, 6.458, 10.878], [1.901, 9.058, 10.88], [9.341, 3.792, 10.339], [7.103, 7.134, 5.624], [5.746, 6.429, 12.806], [1.957, 2.213, 5.288], [2.382, 7.98, 13.658], [1.336, 4.87, 5.805], [5.842, 9.605, 9.931], [0.326, 5.29, 12.764], [2.396, 2.164, 12.246], [0.434, 6.597, 10.431], [2.851, 1.671, 9.655], [7.257, 0.972, 11.472], [5.384, 9.988, 14.543], [1.587, 4.299, 20.193], [8.358, 6.876, 20.065], [1.336, 7.298, 22.217], [2.604, 3.8, 15.225], [7.257, 4.643, 18.357], [8.336, 5.932, 23.693], [10.087, 4.632, 23.322], [4.839, 2.048, 22.22], [4.839, 5.929, 23.689], [10.172, 6.014, 19.622], [8.352, 1.986, 20.084], [1.22, 3.218, 18.614], [2.543, 5.763, 15.94], [6.585, 9.881, 23.319], [6.589, 4.636, 23.32], [8.598, 3.465, 16.16], [6.604, 0.763, 19.58], [6.585, 8.409, 21.927], [2.69, 9.906, 18.126], [1.336, 2.047, 22.221], [1.38, 7.003, 20.043], [1.335, 8.738, 23.742], [8.334, 0.679, 23.696], [3.365, 2.17, 15.944], [9.91, 0.508, 19.553], [10.084, 9.883, 23.32], [3.087, 3.158, 21.935], [10.087, 3.159, 21.934], [8.333, 8.738, 23.739], [4.84, 3.489, 23.746], [1.372, 1.561, 20.016], [6.946, 1.628, 17.891], [4.867, 1.83, 20.122], [2.317, 4.92, 17.825], [4.833, 0.679, 23.692], [10.087, 8.408, 21.93], [3.086, 8.41, 21.93], [6.404, 8.122, 14.697], [8.336, 7.297, 22.214], [3.05, 5.62, 19.679], [5.107, 9.735, 16.547], [4.836, 7.297, 22.215], [3.088, 4.632, 23.322], [10.476, 9.639, 18.226], [1.337, 5.928, 23.69], [2.281, 7.632, 16.727], [6.352, 5.947, 19.563], [1.628, 0.84, 15.799], [4.767, 4.733, 19.396], [1.255, 9.376, 16.661], [9.963, 4.263, 18.743], [8.337, 3.49, 23.746], [8.154, 9.965, 19.569], [10.084, 5.88, 21.734], [3.984, 0.965, 14.426], [8.337, 2.046, 22.221], [2.976, 2.156, 17.964], [1.336, 3.486, 23.749], [3.079, 0.631, 21.735], [4.992, 9.934, 19.312], [3.086, 5.882, 21.735], [10.082, 0.63, 21.736], [3.271, 0.791, 19.503], [4.836, 8.737, 23.743], [6.584, 0.631, 21.735], [8.378, 3.011, 18.055], [4.643, 7.146, 20.104], [1.333, 0.678, 23.694], [6.588, 5.881, 21.732], [6.589, 3.16, 21.932], [3.085, 9.884, 23.32], [8.358, 8.46, 18.025], [8.495, 8.775, 13.76], [5.223, 3.085, 15.574], [9.904, 8.367, 15.846], [6.349, 7.32, 18.02], [5.904, 2.587, 13.698], [6.813, 0.858, 14.511], [4.674, 6.164, 15.375], [5.829, 9.649, 12.564], [0.263, 2.638, 14.037], [4.464, 8.46, 17.966], [9.803, 6.778, 17.795], [6.572, 5.025, 16.183], [7.314, 4.043, 13.857], [9.372, 4.296, 14.427], [1.091, 0.89, 13.625], [0.469, 5.668, 15.717], [2.334, 4.365, 12.875], [8.516, 6.155, 15.443], [10.161, 1.865, 18.098]]}, "structure_after_r2SCAN": {"cell_angstrom": [10.5, 10.5, 29.0], "elements": "O O O O O O O O O O Si O O Si O Si O Si Si Si O O Si O Si Si O O O O O O O O O Si Si Si Si O O O O Si Si Si Si O O O O O O Si O Si Si Si O Si Si O O O Si O O O O O O O Hf O O Hf O O O Hf Hf O Hf O Hf Hf Hf Hf O Hf O O Hf O O O Hf Hf Hf O O O O O O O O O O O O Hf Hf O Hf Hf O O O Hf O O Hf O O O O O Hf O O O O O O Hf O O Hf O O O O Hf Ca Ca O O O Po O O O O Po O Ca O Po Po O Ca O O", "tags": "00000010100110011001011100111000000101111111001101010010101110101011111111121122221111221121212211222221111222121122121111112121212212212211222211111111111111111111", "positions_angstrom": [[5.554, 1.892, 6.227], [6.562, 4.452, 5.719], [10.26, 9.547, 7.664], [0.335, 1.472, 8.783], [4.855, 10.169, 7.592], [3.696, 0.195, 5.251], [0.388, 4.108, 9.793], [0.95, 10.071, 5.338], [1.775, 8.113, 12.152], [6.982, 8.707, 7.692], [5.445, 3.518, 6.521], [4.066, 8.388, 13.798], [4.774, 1.252, 11.301], [2.313, 3.588, 6.155], [0.058, 5.784, 7.93], [3.503, 7.031, 9.49], [2.434, 6.523, 13.997], [0.138, 5.9, 6.316], [1.889, 1.726, 8.387], [5.268, 7.247, 14.132], [4.656, 7.613, 8.497], [2.464, 5.892, 8.94], [9.937, 6.922, 16.154], [8.12, 3.675, 9.312], [2.177, 0.62, 5.711], [10.296, 10.442, 8.993], [8.933, 5.072, 11.249], [2.654, 10.341, 11.593], [9.481, 2.41, 11.189], [8.821, 9.131, 5.634], [3.919, 3.954, 6.063], [5.776, 3.847, 8.111], [0.394, 7.495, 5.966], [2.238, 0.575, 7.319], [6.264, 9.827, 5.451], [5.942, 0.096, 11.229], [7.304, 8.705, 6.079], [3.171, 1.328, 11.212], [0.883, 5.584, 9.275], [1.684, 9.22, 14.49], [8.901, 0.169, 9.779], [6.311, 5.435, 10.238], [2.74, 8.418, 9.735], [5.302, 5.59, 11.522], [7.601, 5.665, 6.161], [6.919, 4.729, 8.915], [8.832, 0.918, 11.24], [9.398, 7.315, 12.573], [7.612, 5.646, 7.784], [4.754, 4.231, 12.166], [9.173, 5.46, 5.715], [9.533, 0.167, 12.511], [2.057, 3.175, 7.702], [10.387, 9.056, 6.122], [0.632, 9.694, 10.148], [5.102, 0.3, 6.107], [10.081, 6.147, 11.783], [5.566, 8.991, 8.457], [4.039, 6.425, 10.888], [1.891, 9.089, 10.894], [9.362, 3.794, 10.355], [7.103, 7.134, 5.624], [5.794, 6.53, 12.772], [1.957, 2.213, 5.288], [2.428, 8.081, 13.634], [1.336, 4.87, 5.805], [5.822, 9.631, 9.926], [0.5, 5.155, 12.665], [2.36, 2.244, 12.293], [0.402, 6.623, 10.416], [2.82, 1.69, 9.687], [7.226, 1.095, 11.36], [5.455, 10.119, 14.499], [1.768, 4.472, 20.183], [8.51, 7.1, 20.031], [1.493, 7.501, 22.187], [2.627, 3.891, 15.171], [7.427, 4.873, 18.35], [8.493, 6.135, 23.663], [10.243, 4.836, 23.292], [4.996, 2.252, 22.19], [4.996, 6.132, 23.66], [10.318, 6.22, 19.604], [8.504, 2.193, 20.052], [1.361, 3.399, 18.612], [2.619, 5.882, 15.926], [6.741, 10.085, 23.289], [6.746, 4.839, 23.29], [8.749, 3.678, 16.178], [6.748, 0.979, 19.552], [6.742, 8.612, 21.898], [2.797, 10.041, 18.126], [1.492, 2.25, 22.192], [1.538, 7.207, 19.995], [1.492, 8.941, 23.712], [8.491, 0.883, 23.667], [3.448, 2.281, 15.878], [10.06, 0.702, 19.52], [10.241, 10.086, 23.29], [3.244, 3.362, 21.906], [10.243, 3.362, 21.904], [8.49, 8.942, 23.71], [4.997, 3.692, 23.717], [1.52, 1.748, 19.99], [7.079, 1.857, 17.864], [4.997, 2.031, 20.083], [2.433, 5.083, 17.804], [4.99, 0.883, 23.662], [10.243, 8.612, 21.9], [3.243, 8.613, 21.9], [6.433, 8.223, 14.688], [8.493, 7.5, 22.185], [3.192, 5.816, 19.664], [5.08, 9.91, 16.463], [4.992, 7.5, 22.186], [3.244, 4.836, 23.292], [10.602, 9.832, 18.182], [1.494, 6.131, 23.661], [2.43, 7.779, 16.674], [6.504, 6.193, 19.523], [1.718, 0.967, 15.704], [4.918, 4.99, 19.258], [1.387, 9.518, 16.643], [10.114, 4.449, 18.778], [8.494, 3.693, 23.717], [8.298, 10.182, 19.527], [10.24, 6.083, 21.705], [4.102, 1.12, 14.327], [8.493, 2.25, 22.192], [3.091, 2.296, 17.897], [1.492, 3.69, 23.72], [3.236, 0.834, 21.706], [5.147, 10.15, 19.23], [3.243, 6.085, 21.706], [10.239, 0.834, 21.707], [3.418, 0.972, 19.47], [4.993, 8.94, 23.713], [6.74, 0.834, 21.706], [8.523, 3.222, 18.071], [4.786, 7.37, 20.07], [1.49, 0.882, 23.664], [6.745, 6.084, 21.702], [6.746, 3.363, 21.903], [3.242, 10.088, 23.29], [8.508, 8.653, 18.008], [8.524, 8.792, 13.742], [5.289, 3.216, 15.533], [10.028, 8.526, 15.817], [6.475, 7.559, 17.976], [6.033, 2.675, 13.709], [6.92, 0.947, 14.5], [4.729, 6.258, 15.328], [5.97, 9.704, 12.538], [-0.065, 2.547, 14.155], [4.58, 8.643, 17.941], [9.957, 6.959, 17.772], [6.671, 5.171, 16.179], [7.403, 4.165, 13.927], [9.45, 4.445, 14.428], [0.997, 0.994, 13.613], [0.555, 5.828, 15.693], [2.55, 4.496, 12.831], [8.581, 6.345, 15.466], [10.306, 2.06, 18.07]]}, "run_times": ["melt and quench of 2 cells with the learned potential PET-MAD, 64 runs (164 atoms): 1,978 to 8,835 s each on 4 vCPUs (AMD EPYC, Intel Xeon).", "r²SCAN relaxation, 127 runs (164 atoms): 495 to 2,556 s each on 16 vCPUs (AMD EPYC, Intel Xeon).", "HSE06 single point, 4 runs (164 atoms): 1,406 to 2,789 s each on 16 vCPUs (Intel Xeon)."]}